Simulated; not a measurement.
{"formula": "MgNi4P2", "space_group": "R-3m", "property": "optical response and colour of a metal", "method": {"name": "r²SCAN", "program": "dft", "known_error": "In our tests on 21 metals, its reflectance near 633 nm missed the measured one by 4 percentage points in the median, but by 19 to 28 in copper, TiN and AuAl₂, and in an earlier test by 38 in VN."}, "notes": ["The spectrum is that of independent particles, without local fields or spin–orbit coupling. The free electrons' damping isn't calculated, but taken as 0.1 eV. The transitions between bands are smeared by 0.1 eV, and their lifetimes, which would smooth peaks and dips, are left out.", "A reflectance is a flat surface's at normal incidence, and the colour is that of its mirror reflection in daylight. They and ε are means over polarisations. The film is free-standing and has that mean ε, and the sunlight is AM1.5G. The sphere is far smaller than the wavelength, and a value for a range is a mean over photon energy. The dip is the lowest clear local minimum from 390 to 750 nm, and its place is only rough.", "The lowest plasmon is taken as the first energy at which ε₁ rises through zero with an ε₂ under 2, or under 5 if that zero is sharp. The strongest peak of energy loss can lie far higher. Over 8 eV ε₁ often grazes zero, so the plasmon can be many eV wide, and another zero could have counted. Its energy hasn't been tested against measurement."], "caution": "The crystal's structure or ground state is in some doubt; see the notes after the results.", "values": {"unscreened_plasma_energy_of_free_electrons_eV": 5.17, "least_unscreened_plasma_energy_over_polarisations_eV": 3.92, "polarisation_of_plasmon_and_onset": "across c", "lowest_plasmon_eV": 19.3, "interband_onset_eV": null, "reflectance_percent": {"450 nm": 53, "550 nm": 53, "633 nm": 50, "650 nm": 49}, "permittivity_at_633_nm": {"ε1": 0.62, "ε2": 17}, "dip_in_reflectance": {"wavelength_nm": 720, "reflectance_percent": 46}, "interband_ε2": {"0.5 eV": 81, "0.75 eV": 39, "1 eV": 19, "1.25 eV": 12, "1.5 eV": 9.2, "2 eV": 17, "3 eV": 8.9, "5 eV": 6.2}, "colour_CIELAB": {"L*": 78, "a*": -1, "b*": 0, "C*": 1}, "sunlight_absorbed_by_an_opaque_piece_percent": 40, "daylight_through_a_10_nm_film_percent": 28, "width_of_hyperbolic_range_eV": 0.0, "absorption_of_a_small_sphere_in_water_um2_per_um3": {"400 to 700 nm": 20, "700 to 1350 nm": 8.0}, "mean_interband_ε2_from_800_to_2500_nm": 27}, "structure": {"cell": {"a": 3.768, "c": 21.361}, "sites": [["Mg", "3a", 0, 0, 0], ["Ni", "6c", 0, 0, 0.1368], ["Ni", "6c", 0, 0, 0.4158], ["P", "6c", 0, 0, 0.2419]], "relaxed_in": "r²SCAN", "starting_structure": "a calculated one from the Alexandria database"}, "ground_state": {"method": "r²SCAN", "program": "dft", "energy_above_hull_meV_per_atom": 103, "magnetic_order": "none"}, "notes_on_the_results": {"notes": ["The free electrons' plasma energy is 5.17 eV (5.7 across c and 3.9 along c). The plasmon is given for light polarised across c, where the crystal conducts best. That polarisation's ε₁ first rises through zero at 1.75 eV, but with an ε₂ of 15 that is too damped to count as a plasmon. The lowest zero that is sharp, or has little loss, is the plasmon at 19.30 eV.", "Up to 8 eV, the mean ε₂ of the transitions between bands has a local peak of 17 at 2.0 eV. For light polarised across c, the ε₂ of the transitions between bands is already over 1 at 0.3 eV, the lowest energy that is looked at, so no onset is given. A clear window, in which it stays under 1 just above the plasmon, is looked for only where the plasmon lies under 5 eV.", "At 633 nm, by axis, ε is −1.8 + 19i across c and 5.5 + 13i along c. Depending on the polarisation, it reflects 55% across c and 42% along c, a contrast of 13 points.", "Between 0.5 and 5 eV, a small sphere of it in water absorbs with its most prominent peak at 1.53 eV, where its cross-section for each volume is 14 μm² per μm³ and ε is −5.8 + 10i for the polarisation that absorbs most. By 5 eV that cross-section has risen further, to 58. The sphere's plasmon needs ε₁ near −3.5 and a small ε₂.", "From 5.24 eV to 6.22 eV, ε₁ is negative for one polarisation and positive for another, and that is the widest of several such stretches. But to count as hyperbolic it has to be larger in size than ε₂ in both, and no such range is 0.05 eV wide. Within that stretch it comes nearest at 5.68 eV, where ε is −0.74 + 6.1i across c and 1.4 + 5.2i along c.", "The remaining notes are on the crystal's structure and ground state.", "The crystal lies 103 meV per atom above another structure of this formula, one from Alexandria in space group P4_2/mnm."]}, "run_times": {"this_property": ["r²SCAN single point with independent-particle optics (7 atoms, 722 k-points, 361-point k-mesh for the optics, 96 bands, k·p interpolation between the k-points): 76 s on 4 vCPUs (Intel Xeon)."]}}